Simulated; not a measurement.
{"formula": "C20H36N4O4P2S4", "space_group": "P-1", "property": "relaxed structure and formation energy", "method": {"name": "r²SCAN+rVV10", "program": "dft", "known_error": "On molecular and organic crystals with hydrogen in our tests, none with a Hubbard U, it put 14 formation energies 0.1 eV per atom below their measured enthalpies, and made volumes 5% too small, on average. Its competing phases and elements may have used any of our builds. Put on one zero, their energies agreed within 0.13 meV per atom in nine of ten, but about one magnetic run in fifty ended in another state."}, "notes": ["The hull is built from a list of measured and predicted phases of these elements, in the same method. Most of those were relaxed by a learned potential and then loosely by DFT, which in a few left the potential's cell as it was.", "The formation energy leaves out zero-point energy, which matters with so much hydrogen, and in our tests those of compounds rich in N–H bonds lay 0.06 to 0.19 eV per atom below their measured enthalpies.", "The cohesive energy is relative to free atoms, and not to free molecules.", "An organic compound can lie far above the hull and still keep, since its bonds change only over high barriers.", "The groups are judged by their atoms' distances, and leave out bonds to metals.", "A label such as C1 counts that element's sites, in the structure's order.", "Our list of phases has no other structure of this formula, so none was compared.", "In a crystal of molecules, the gap in r²SCAN+rVV10 was typically 35 to 45% narrower than by G₀W₀ in our tests."], "structure": {"cell": {"a": 7.597, "b": 8.161, "c": 12.123, "alpha": 73.29, "beta": 78.11, "gamma": 78.33}, "sites": [["C", "2i", 0.0008, 0.3229, 0.5161], ["C", "2i", 0.0521, 0.7329, 0.9594], ["C", "2i", 0.1407, 0.9421, 0.7661], ["C", "2i", 0.1387, 0.5565, 0.5329], ["C", "2i", 0.1368, 0.3803, 0.5489], ["C", "2i", 0.2049, 0.7944, 0.8646], ["C", "2i", 0.2689, 0.7976, 0.1663], ["C", "2i", 0.3536, 0.7457, 0.5439], ["C", "2i", 0.3941, 0.1951, 0.8558], ["C", "2i", 0.4594, 0.6994, 0.1534], ["H", "2i", 0.0149, 0.1619, 0.0005], ["H", "2i", 0.0053, 0.1861, 0.5273], ["H", "2i", 0.0422, 0.9053, 0.7269], ["H", "2i", 0.0487, 0.3055, 0.0767], ["H", "2i", 0.0749, 0.0534, 0.7999], ["H", "2i", 0.1035, 0.6232, 0.0268], ["H", "2i", 0.1697, 0.7117, 0.1787], ["H", "2i", 0.2539, 0.9824, 0.6983], ["H", "2i", 0.246, 0.2861, 0.586], ["H", "2i", 0.251, 0.9035, 0.0885], ["H", "2i", 0.2447, 0.8517, 0.2415], ["H", "2i", 0.261, 0.2764, 0.8562], ["H", "2i", 0.3077, 0.8302, 0.901], ["H", "2i", 0.3445, 0.4979, 0.6296], ["H", "2i", 0.3911, 0.093, 0.9371], ["H", "2i", 0.423, 0.1347, 0.7831], ["H", "2i", 0.4558, 0.147, 0.4177], ["H", "2i", 0.486, 0.6409, 0.0797], ["P", "2i", 0.4946, 0.6357, 0.7496], ["O", "2i", 0.2936, 0.6442, 0.82], ["O", "2i", 0.4705, 0.5572, 0.2609], ["N", "2i", 0.2809, 0.5986, 0.5729], ["N", "2i", 0.48, 0.7452, 0.6111], ["S", "2i", 0.3091, 0.9197, 0.434], ["S", "2i", 0.332, 0.2878, 0.1888]], "relaxed_in": "r²SCAN+rVV10", "before_relaxation": {"source": "a measured one from the Crystallography Open Database", "space_group": "P-1", "cell": {"a": 7.697, "b": 8.166, "c": 12.5, "alpha": 73.39, "beta": 79.86, "gamma": 80.27}, "sites": [["C", "2i", 0.0128, 0.3293, 0.4953], ["C", "2i", 0.0459, 0.7377, 0.9498], ["C", "2i", 0.1203, 0.9455, 0.7604], ["C", "2i", 0.1347, 0.5547, 0.5369], ["C", "2i", 0.1465, 0.3846, 0.5327], ["C", "2i", 0.1902, 0.8059, 0.8572], ["C", "2i", 0.283, 0.7745, 0.1663], ["C", "2i", 0.3475, 0.7459, 0.5495], ["C", "2i", 0.3882, 0.2077, 0.859], ["C", "2i", 0.4681, 0.6824, 0.1511], ["H", "2i", 0.016, 0.1692, 0.0174], ["H", "2i", 0.0222, 0.2134, 0.4917], ["H", "2i", 0.0375, 0.9005, 0.728], ["H", "2i", 0.039, 0.3067, 0.0813], ["H", "2i", 0.0583, 0.0437, 0.788], ["H", "2i", 0.099, 0.6447, 0.0083], ["H", "2i", 0.1964, 0.6941, 0.1769], ["H", "2i", 0.2199, 0.9827, 0.7026], ["H", "2i", 0.2471, 0.3055, 0.5557], ["H", "2i", 0.2647, 0.8701, 0.0994], ["H", "2i", 0.2671, 0.8195, 0.2326], ["H", "2i", 0.2719, 0.2781, 0.8617], ["H", "2i", 0.2766, 0.8512, 0.8891], ["H", "2i", 0.3153, 0.5186, 0.6379], ["H", "2i", 0.3917, 0.1135, 0.9281], ["H", "2i", 0.4074, 0.1598, 0.7937], ["H", "2i", 0.4569, 0.1701, 0.4133], ["H", "2i", 0.4851, 0.6355, 0.0838], ["P", "2i", 0.477, 0.6529, 0.7534], ["O", "2i", 0.2803, 0.6566, 0.817], ["O", "2i", 0.4858, 0.5396, 0.2541], ["N", "2i", 0.2728, 0.5985, 0.5816], ["N", "2i", 0.4645, 0.7577, 0.6183], ["S", "2i", 0.313, 0.9064, 0.4343], ["S", "2i", 0.3571, 0.2621, 0.1846]]}}, "values": {"formation_energy_eV_per_atom": -0.283, "energy_above_hull_meV_per_atom": 138, "cohesive_energy_eV_per_atom": 4.4, "band_gap_eV": 2.73, "gap_is_direct": false, "least_direct_gap_eV": 2.9, "density_g_per_cm3": 1.4, "volume_Å3_per_atom": 9.95, "magnetic_order": "none", "covalent_groups_of_non_metals_per_formula_unit": {"C20H36N4O4P2S4": 1}, "dimensions_of_bonding": 0, "is_polar": false, "nearest_neighbours_Å": {"H–N": 1.02, "C–H": 1.08, "C–N": 1.35, "C–C": 1.38, "C–O": 1.47, "P–O": 1.58, "C–S": 1.68, "P–S": 1.92}, "neighbours": {"C1 and C5": "1 H at 1.08 to 1.09 Å and 2 C at 1.38 to 1.40 Å (C–C–C 119 to 122°)", "C2, C3, C7 and C9": "3 H at 1.09 Å and 1 C at 1.51 Å", "C4": "2 C at 1.39 and 1.40 Å and 1 N at 1.41 Å", "C6 and C10": "1 H at 1.09 to 1.10 Å, 1 O at 1.47 to 1.48 Å and 2 C at 1.51 Å", "C8": "2 N at 1.35 and 1.38 Å (115° apart) and 1 S at 1.68 Å", "H1, H2, H3, H4, H5, H6, H7, H8, H9, H10, H11, H12, H13, H15, H16 and H18": "1 C at 1.08 to 1.10 Å", "H14": "1 N at 1.02 Å, facing 1 O at 2.03 Å (N–H···O 142°)", "H17": "1 N at 1.03 Å, facing 1 S at 2.29 Å (N–H···S 166°)", "P": "2 O at 1.58 and 1.59 Å, 1 N at 1.68 Å and 1 S at 1.92 Å", "O1 and O2": "1 C at 1.47 to 1.48 Å and 1 P at 1.58 to 1.59 Å (C–O–P 119 to 121°)", "N1": "1 H at 1.02 Å and 2 C at 1.35 and 1.41 Å (C–N–C 131°)", "N2": "1 H at 1.03 Å, 1 C at 1.38 Å and 1 P at 1.68 Å (C–N–P 129°)", "S1": "1 C at 1.68 Å", "S2": "1 P at 1.92 Å"}, "lowest_mixture_of_other_formulas": [{"formula": "CH4", "space_group": "I-43m", "share_of_atoms": 0.345, "formation_energy_eV_per_atom": -0.258, "structure_is_from": "the Materials Project"}, {"formula": "(NH4)7(HPO4)2(PO4)", "space_group": "P2_1", "share_of_atoms": 0.248, "formation_energy_eV_per_atom": -1.047, "structure_is_from": "the Materials Project"}, {"formula": "C", "share_of_atoms": 0.217}, {"formula": "(NH4)2P2S6", "space_group": "I222", "share_of_atoms": 0.129, "formation_energy_eV_per_atom": -0.406, "structure_is_from": "our own calculations"}, {"formula": "(NH4)2S5", "space_group": "P2_1/c", "share_of_atoms": 0.036, "formation_energy_eV_per_atom": -0.3, "structure_is_from": "the Materials Project"}, {"formula": "(NH4)2S", "space_group": "Fm-3m", "share_of_atoms": 0.026, "formation_energy_eV_per_atom": -0.377, "structure_is_from": "OQMD"}], "energy_above_that_mixture_meV_per_atom": 138}, "measured": ["Measured at 100 K: a = 7.697 Å, b = 8.166 Å, c = 12.500 Å, α = 73.39°, β = 79.86° and γ = 80.27° (Babashkina et al., CrystEngComm, 2012; COD 7207211). The relaxed volume is 5.3% smaller. In the measured cell, the relaxed fractional coordinates put every atom but H within 0.27 Å of its measured place, and every H within 0.45 Å. A measured place of H is often rough, above all where it was found with X-rays, which hardly see H and put it too near the atom that it is bonded to."], "notes_on_the_results": {"notes": ["DFT reaches this structure both by itself and after a learned potential has taken the relaxation's first steps. No distortion of lower symmetry was looked for, except any that an order of spins or orbitals brings, so the crystal may be unstable against one.", "Its volume ends 5% smaller than in the measured structure from which it began. The calculation leaves out thermal and zero-point expansion.", "The strongest bonds, judged by their lengths, form separate C₂₀H₃₆P₂O₄N₄S₄ groups, and the shortest contact between those is H–H at 2.26 Å. Between atoms other than H it is C–N at 3.30 Å.", "The formation energy is relative to graphite, H₂ molecules, black P (measured enthalpies usually start from red P or else from white P, which lies higher), O₂ molecules, N₂ molecules and orthorhombic S₈.", "No moments survive from a start with parallel spins.", "The band gap is indirect, from the zone-boundary point k = (0.5, 0.5, 0) to the zone-boundary point k = (0, 0, 0.5). The least direct gap lies at the zone-boundary point k = (0, 0, 0.5). Here k is in the reciprocal axes of the conventional cell."]}, "run_times": {"relaxation_and_ground_state": ["The learned potential PET-MAD, first guess at the structure, which DFT may not use (70 atoms): 45 s on 4 vCPUs (AMD EPYC).", "r²SCAN+rVV10 single point, 2 runs (70 atoms, 18 k-points, spin-polarised): 19 to 23 s each on 16 vCPUs (AMD EPYC).", "r²SCAN+rVV10 relaxation, 5 runs (70 atoms): from 12 s (18 k-points, 2 steps) to 49 s (18 k-points, 14 steps) on 16 vCPUs (AMD EPYC), summing to 2.4 min.", "r²SCAN+rVV10 single point with band energies, 3 runs (70 atoms, 18 k-points): from 12 s (bands at 15 k-points) to 50 s (bands at 96 k-points) on 16 vCPUs (AMD EPYC), summing to 86 s.", "Together these used 76 vCPU-minutes."]}}